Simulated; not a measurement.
{"formula": "Mg4Pt2In5", "space_group": "P2/m", "property": "Bader charges", "method": {"name": "r²SCAN, with Bader's analysis of the density", "program": "our DFT code", "known_error": "In our tests on over 100 crystals, our DFT code's and VASP's mean charges of an element differed by 0.01 e in the median, and by about 0.3 e at most, in perchlorates, where our DFT code's match a calculation with all the electrons."}, "notes": ["Sites are numbered by element in the order of the structure's list, and are given only where an element's atoms differ by 0.05 e or more.", "A Bader charge is not an oxidation state: in a salt it's usually smaller, and in an alloy it also counts how the atoms share the space.", "Our own script averages the atoms' charges, and gives any maximum of the density on a bond between two like atoms of a non-metal or metalloid to those atoms.", "Electrons between the atoms, as in an electride, count as an atom's unless the density has a maximum there.", "The values leave out spin–orbit coupling."], "values": {"mean_charges_e": {"Mg": 1.58, "Pt": -2.02, "In": -0.45}, "charges_of_unlike_sites_e": {"In1": -0.67, "In2": -0.37, "In3": -0.42}, "mean_basin_volumes_Å3": {"Mg": 6.4, "Pt": 29.6, "In": 29.2}}, "structure": {"cell": {"a": 7.585, "b": 3.207, "c": 9.506, "beta": 92.62}, "sites": [["Mg", "2m", 0.3013, 0, 0.1453], ["Mg", "2m", 0.305, 0, 0.5641], ["Pt", "2n", 0.4144, 0.5, 0.3559], ["In", "1b", 0, 0.5, 0], ["In", "2n", 0.0398, 0.5, 0.3357], ["In", "2n", 0.349, 0.5, 0.8579]], "relaxed_in": "r²SCAN", "starting_structure": "a calculated one from the Alexandria database"}, "ground_state": {"method": "r²SCAN", "program": "our DFT code", "energy_above_hull_meV_per_atom": 63, "magnetic_order": "none"}, "run_times": {"this_property": ["Our DFT code, r²SCAN single point with Bader charges (11 atoms, 400 k-points): 16 s on 16 vCPUs (AMD EPYC)."]}}